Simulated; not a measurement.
{"formula": "Sr3Ca12La", "space_group": "P4/mmm", "property": "orbital make-up of the electronic states", "method": {"name": "r²SCAN, with Löwdin's projections of the states", "program": "our DFT code", "known_error": "In our tests on 61 crystals, our DFT code and VASP agreed within 0.05 eV on a centre and 1 point on a share nine times in ten, but another choice of orbitals often changes a share by 10 to 60% of itself, and typically moves a centre by 0.1 eV, or by 0.3 for an early metal's d and 0.7 for a metal's p."}, "notes": ["Our DFT code projects the states on free atoms' orbitals, made orthogonal by Löwdin's method, and our own script averages over energy, so counts and shares are approximate.", "A shell's centre is the mean energy of the middle 80% of its filled states, over all its element's atoms, and its marks are the means around their 10% and 90% points. Its count includes its share of the bonds, so a formally empty shell has one too.", "Energies are from the Fermi level, and states are counted down to −12 eV, or −17 for La 5d. A shell may have gaps between its marks, so its centre is a mean and needn't be a level. Weight in a distant band can pull a mark far out, and the centre too.", "Densities of states are of both spins, and are converged to about 5%, except beside narrow peaks and in dips. Those at the Fermi level are averaged over about 0.1 eV, so beside a steep edge they take in its tail.", "The rest of the states lies in shells that aren't named, such as most elements' outer s, or in no orbital, as between the atoms. Most metals' empty p shells aren't projected on, so their neighbours' counts and shares take in part of that weight.", "The empty d shells of Sr and Ca are projected on for the shares, and not for the counts.", "The d shells of Sr, Ca and La are wide enough to take in part of the neighbours' states, so their weight in the filled states and at the Fermi level can be too high.", "The f shell of La is empty in the free atom, so its count is mixed in from other states, and its weight in the filled states and at the Fermi level depends much on the projection.", "The remaining notes are on the crystal's structure and ground state.", "r²SCAN can give a metal moments that are too large, or that the real one lacks, and can choose the wrong order."], "values": {"filled_shells": {"La 5d": {"electrons_per_atom": 3.0, "centre_eV": -0.75, "lower_mark_eV": -1.6, "upper_mark_eV": -0.2}, "La 4f": {"electrons_per_atom": 0.037, "centre_eV": null}}, "states_at_the_fermi_level_per_eV_per_atom": 1.03, "mean_states_per_eV_per_atom_in_ranges_from_the_fermi_level": {"−1.5 to 0 eV": 0.86, "−0.3 to 0 eV": 1.11, "0 to 0.3 eV": 1.02, "0 to 1.5 eV": 1.73}, "shares_at_the_fermi_level_percent": {"Ca 3d": 46, "Sr 4d": 21, "La 5d": 6, "La 4f": 1, "the rest": 27}, "states_at_the_fermi_level_per_eV_per_atom_of_its_element": {"Sr 4d": 1.12, "Ca 3d": 0.63, "La 5d": 0.98, "La 4f": 0.085}}, "structure": {"cell": {"a": 5.696, "c": 22.451}, "sites": [["Sr", "1a", 0, 0, 0], ["Sr", "2g", 0, 0, 0.2561], ["Ca", "1c", 0.5, 0.5, 0], ["Ca", "1d", 0.5, 0.5, 0.5], ["Ca", "2h", 0.5, 0.5, 0.2541], ["Ca", "4i", 0, 0.5, 0.1278], ["Ca", "4i", 0, 0.5, 0.3823], ["La", "1b", 0, 0, 0.5]], "relaxed_in": "r²SCAN", "starting_structure": "a calculated one from the Alexandria database"}, "ground_state": {"method": "r²SCAN", "program": "our DFT code", "energy_above_hull_meV_per_atom": 26, "magnetic_order": "antiferromagnetic"}, "notes_on_the_results": {"notes": ["La 4f's centre comes out at −0.36 eV, with marks at −1.2 and 0.0, but it holds too few electrons for those to be given as values.", "Within 1.5 eV of the Fermi level the density of states, per eV and atom and averaged over about 0.1 eV, is highest (2.80) at +1.40 eV. Within 1.5 eV of the Fermi level it is lowest (0.58) at the lower end of that range."]}, "run_times": {"this_property": ["Our DFT code, r²SCAN single point with density of states, 2 runs (32 atoms, 75 k-points, 192-point k-mesh for the density of states, spin-polarised): 16 to 18 min each on 16 vCPUs (AMD EPYC).", "Of these, the runs added for the analysis of the shells (methods run: r²SCAN) used 4.2 vCPU-hours.", "Of these, the runs added for the analysis of the Fermi level (methods run: r²SCAN) used 4.8 vCPU-hours.", "A calculation may also rest on runs that weren't added for it."]}}